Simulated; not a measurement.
{"formula": "LaNbO4", "space_group": "C2/c", "property": "the electronic and static permittivities, Born charges and optical vibrations at Γ", "method": {"name": "the dielectric response, starting from the crystal as relaxed in LDA", "program": "our DFT code", "run_in": "LDA", "as_run": ["Our DFT code calculated the response to a field and the vibrations at Γ by perturbation theory in LDA, for the relaxed crystal. The k-mesh may be coarse for the vibrations. It wasn't refined further, since a small error in their forces would change the static permittivity by under 4%."], "by_quantity": ["birefringence: LDA, of the electrons alone, at long wavelengths; in size", "refractive index: LDA, of the electrons alone, at long wavelengths"], "in_general": "Perturbation theory gives the electronic permittivity and, except in most magnets, the Born charges. Where it can't take the ground state's functional, another stands in. Harmonic vibrations give the ions' part. Against measurements, r²SCAN's electronic permittivity was typically 5% off (HSE06's 2%), at worst 31% high or 66% low, and the top frequency 3%. Across 120 crystals, r²SCAN's static permittivity was typically 4% off below 20, and 21% above. Our DFT code gives the electrons' response and force constants. A repeat uses VASP. Our own scripts take slopes where runs give only forces or Berry phases, impose symmetry and sum rules, find the modes, and apply Gonze and Lee's formulas."}, "notes": ["Our DFT code calculated the response to a field and the vibrations at Γ by perturbation theory in LDA, for the relaxed crystal. The k-mesh may be coarse for the vibrations. It wasn't refined further, since a small error in their forces would change the static permittivity by under 4%."], "structure": {"cell": {"a": 7.158, "b": 11.266, "c": 5.101, "beta": 129.74}, "sites": [["La", "4e", 0, 0.1315, 0.25], ["Nb", "4e", 0, 0.5981, 0.25], ["O", "8f", 0.1493, 0.2944, 0.662], ["O", "8f", 0.232, 0.4695, 0.198]], "relaxed_in": "LDA", "starting_structure": "a measured one from the Crystallography Open Database"}, "values": {"electronic_permittivity": 5.0, "static_permittivity": 21.4, "refractive_index": 2.236, "birefringence": 0.126, "lowest_optical_vibration_at_Γ_in_cm⁻¹": 117, "highest_vibration_at_Γ_without_the_longitudinal_shift_in_cm⁻¹": 790, "highest_vibration_at_Γ_with_the_longitudinal_shift_in_cm⁻¹": 815}, "notes_on_the_results": {"notes": ["Electronic permittivity ε∞, with the ions held: 4.83 along b, and from 4.80 to 5.37 in the plane of a and c, with a mean of 5.00. Well below the gap and above the vibrations, the mean gives a refractive index of 2.236, and the birefringence is 0.126.", "Born charges in e, as means over directions: La +4.59 (principal values +4.29, +4.36 and +5.12), Nb +5.65 (principal values +4.57, +5.49 and +6.89), O1 −2.57 (principal values −4.44, −2.08 and −1.18), O2 −2.55 (principal values −3.84, −2.02 and −1.80).", "Static permittivity, with the ions free and the cell held: 15.2 along b, and from 15.8 to 33.2 in the plane of a and c, with a mean of 21.4. Of the 16.4 that the ions add to the mean, 5.86 comes from the vibration at 145 cm⁻¹ (kinetic energy 79% O and 13% La) and 3.01 from that at 175 cm⁻¹ (79% O and 19% La). The polar vibrations' mean frequency, weighted by what each adds and taken over inverse squares, is 186 cm⁻¹.", "Optical vibrations at Γ, without the longitudinal shift, run from 117 to 790 cm⁻¹, and number 33. The lowest one's kinetic energy is 79% La and 17% Nb, and the highest one's 95% O. With the field that a long polar wave brings, the highest frequency in any direction is 815 cm⁻¹, and that vibration's kinetic energy is 81% O and 18% Nb."]}, "run_times": {"this_calculation": ["Our DFT code, LDA DFPT Γ-point phonons, permittivity and Born charges with their ground state (12 atoms, 60 k-points, 60-point k-mesh for the density and further k-points of its own for the field's response): 9 s on 16 vCPUs (AMD EPYC)."]}}